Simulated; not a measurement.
{"formula": "Cs2LiSnBr5", "space_group": "Cmc2_1", "property": "orbital make-up of the electronic states", "method": {"name": "r²SCAN+rVV10, with Löwdin's projections of the states", "program": "our DFT code", "known_error": "In our tests on 61 crystals, our DFT code and VASP agreed within 0.05 eV on a centre and 1 point on a share nine times in ten, but another choice of orbitals often changes a share by 10 to 60% of itself, and typically moves a centre by 0.1 eV, or by 0.3 for an early metal's d and 0.7 for a metal's p."}, "notes": ["Our DFT code projects the states on free atoms' orbitals, made orthogonal by Löwdin's method, and our own script averages over energy, so counts and shares are approximate.", "A shell's centre is the mean energy of the middle 80% of its filled states, over all its element's atoms, and its marks are the means around their 10% and 90% points. Its count includes its share of the bonds, so a formally empty shell has one too.", "Energies are from the valence-band top, and states are counted down to −17 eV. A shell may have gaps between its marks, so its centre is a mean and needn't be a level. Weight in a distant band can pull a mark far out, and the centre too.", "The shares of the highest filled and the lowest empty state are means over any states that are degenerate with them. Those within 0.3 eV can differ, since a flatter band nearby can outweigh that state.", "The rest of the states lies in shells that aren't named, such as most elements' outer s, or in no orbital, as between the atoms. Most metals' empty p shells aren't projected on, so their neighbours' counts and shares take in part of that weight.", "The empty d shell of Cs isn't projected on, so the other atoms' shares take in part of that weight.", "These states are calculated without spin–orbit coupling, which would split Br 4p, Cs 5p and Sn 5p.", "The remaining notes are on the crystal's structure and ground state.", "The gap of a halide in r²SCAN+rVV10 is typically 25 to 35% too narrow, by our tests."], "values": {"filled_shells": {"Cs 5p": {"electrons_per_atom": 6.0, "centre_eV": -7.2, "lower_mark_eV": -7.4, "upper_mark_eV": -7.0}, "Sn 5s": {"electrons_per_atom": 2.0, "centre_eV": -4.84, "lower_mark_eV": -6.8, "upper_mark_eV": -0.2}, "Sn 5p": {"electrons_per_atom": 1.4, "centre_eV": null, "lower_mark_eV": null, "upper_mark_eV": -2.4}, "Br 4p": {"electrons_per_atom": 5.6, "centre_eV": -1.82, "lower_mark_eV": -3.2, "upper_mark_eV": -0.9}}, "shares_within_0.3_eV_of_the_valence_band_top_percent": {"Br 4p": 70, "Sn 5s": 27, "Sn 5p": 1, "the rest": 2}, "shares_within_0.3_eV_of_the_conduction_band_bottom_percent": {"Sn 5p": 76, "Br 4p": 11, "the rest": 13}, "shares_of_the_highest_filled_state_percent": {"Br 4p": 71, "Sn 5s": 28, "Sn 5p": 1, "the rest": 1}, "shares_of_the_lowest_empty_state_percent": {"Sn 5p": 76, "Br 4p": 9, "the rest": 15}}, "structure": {"cell": {"a": 4.518, "b": 20.51, "c": 14.019}, "sites": [["Cs", "4a", 0, 0.1026, 0], ["Cs", "4a", 0, 0.1281, 0.3835], ["Li", "4a", 0, 0.4373, 0.2328], ["Sn", "4a", 0, 0.2108, 0.6705], ["Br", "4a", 0, 0.0593, 0.6428], ["Br", "4a", 0, 0.278, 0.031], ["Br", "4a", 0, 0.3126, 0.3128], ["Br", "4a", 0, 0.347, 0.6882], ["Br", "4a", 0, 0.4991, 0.3812]], "relaxed_in": "r²SCAN+rVV10", "starting_structure": "a calculated one from the Alexandria database"}, "ground_state": {"method": "r²SCAN+rVV10", "program": "our DFT code", "energy_above_hull_meV_per_atom": 23, "magnetic_order": "none"}, "notes_on_the_results": {"notes": ["Part of Sn 5p lies far down, among the s bands, which pull its lower mark down to −13.6 eV, and can pull its centre too, which comes out at −3.93 eV, so neither is given as a value.", "The highest energy at which Cs 5p holds most of the states is −6.95 eV, and the next band begins 0.50 eV above that."]}, "run_times": {"this_property": ["Our DFT code, r²SCAN+rVV10 single point with density of states (18 atoms, 108 k-points, 676-point k-mesh for the density of states): 2.5 min on 16 vCPUs (Intel Xeon)."]}}